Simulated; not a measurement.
{"material": "amorphous Ga₀.₈Sc₀.₂O₁.₀₉N₀.₂₇ on GaN", "family": "amorphous insulators on GaN and silicon carbide", "design": {"channel": "GaN", "host": "Ga", "guest": "Sc", "share": 0.2, "nitrogen": 0.2}, "what": "one periodic stack of amorphous Ga₀.₈Sc₀.₂O₁.₀₉N₀.₂₇ and GaN(0001), with two interfaces", "formula": "Ga164Sc11H18N137O66", "method": "Quenched from the melt with the learned potential PET-MAD, and partly relaxed in r²SCAN with the channel's inner planes held. The barriers use this stack's line-up, HSE06 edges for the channel, and dielectric-dependent PBE0 edges for the vibrating glass. The channel is two mirrored halves, whose backs are capped with hydrogen and face each other across a gap.", "check_against_measurements": {"summary": "Barriers for holes were compared with 18 photoemission values from three groups, mostly of simple oxides on GaN. A change of insulator within one group's values was 0.63 eV off, against 1.03 eV for predicting no change, but among the metal oxides alone it was hardly better than predicting no change. Barriers for electrons failed the same check (1.6 eV off, no better than no change), and oxynitrides, the interface's own dipole and the other properties are unchecked.", "properties": {"barrier for holes": {"bar": "missed, with an error in a change of 0.63 eV, where 0.5 was allowed and predicting no change gives 1.03", "least_change_taken_as_resolved": "0.65 eV"}}, "failed": {"barrier for electrons": "an error in a change of 1.63 eV, against a bar of 0.50 and 1.60 for predicting no change"}}, "known_limit": "Against 12 measured cases on GaN and SiC, ten of this method's conduction edges were within about 0.8 eV, as often high as low. MgO's was about 3 eV too low, and that of an oxide of Al and Ti 1.5 eV too high. So a change in the barrier for electrons between insulators was no better than predicting none.", "caveats": ["By our own rule, a cell is partly crystallised if its cations' strongest Bragg peak is over half a perfect crystal's. Glassy ones have 0.15 to 0.4 of it, and some lie between.", "The hybrid's gaps of these glasses can miss those of real films by about 2 eV either way. Silica's is 9.9 eV against a measured 8.9 (Afanas'ev and Stesmans, 2000), and MgO's barriers on GaN are 2.3 eV for holes and 0.1 for electrons, against a measured 1.2 and 2.8 (Supardan and colleagues, 2019)."], "against_photoemission": "This very pair wasn't compared. In the check's Ga₂O₃ on GaN, the insulator's conduction edge over the channel's valence edge is 0.38 eV below one group's measured value, and the barrier for holes is within 0.1 eV of one group's measured value. Nitrogen moves the valence edge, and this design may miss by another amount.", "quench_ps": 14.1, "partly_crystallised": false, "strongest_bragg_peak_of_the_cations": 0.241, "barriers_ev": {"electrons": 1.056, "holes": -0.117}, "r2scan_gap_at_one_k_point_ev": 0.804, "largest_force_left_ev_angstrom": 0.048, "structure_from_learned_potential": {"lattice_angstrom": [[9.567, 5.524, 0.0], [-9.567, 5.524, 0.0], [0.0, 0.0, 46.507]], "sites_fractional": [["Ga", 0.0014, 0.5049, 0.6067], ["Ga", 0.1677, 0.8324, 0.6045], ["Ga", 0.9979, 0.9992, 0.6027], ["Ga", 0.1654, 0.3362, 0.6022], ["Ga", 0.3344, 0.666, 0.6015], ["Ga", 0.3314, 0.1643, 0.6021], ["Ga", 0.4992, 0.4972, 0.6007], ["Ga", 0.6667, 0.8336, 0.6024], ["Ga", 0.5016, 0.0011, 0.6045], ["Ga", 0.6662, 0.3348, 0.6019], ["Ga", 0.834, 0.6669, 0.6024], ["Ga", 0.8357, 0.1739, 0.6025], ["N", 0.1671, 0.6669, 0.5903], ["N", 0.3333, 0.9985, 0.5898], ["N", 0.1644, 0.167, 0.5899], ["N", 0.3341, 0.4997, 0.5885], ["N", 0.5011, 0.8338, 0.5893], ["N", 0.4975, 0.3304, 0.5884], ["N", 0.6663, 0.6673, 0.5895], ["N", 0.8324, 0.0016, 0.5899], ["N", 0.6666, 0.1678, 0.5889], ["N", 0.8355, 0.5014, 0.5894], ["N", 0.0013, 0.8342, 0.5898], ["N", 0.0008, 0.3397, 0.5892], ["Ga", 0.1657, 0.6661, 0.548], ["Ga", 0.3335, 0.9993, 0.5477], ["Ga", 0.1664, 0.1668, 0.5474], ["Ga", 0.3331, 0.4999, 0.5468], ["Ga", 0.5003, 0.834, 0.5473], ["Ga", 0.4999, 0.3325, 0.5467], ["Ga", 0.6669, 0.667, 0.5471], ["Ga", 0.8333, 0.0006, 0.5474], ["Ga", 0.6663, 0.1664, 0.5474], ["Ga", 0.8343, 0.4998, 0.5476], ["Ga", 0.0007, 0.8335, 0.5476], ["Ga", 1.0, 0.3349, 0.5476], ["N", 0.0, 0.5, 0.5337], ["N", 0.1667, 0.8333, 0.5337], ["N", 0.0, 0.0, 0.5337], ["N", 0.1667, 0.3333, 0.5337], ["N", 0.3333, 0.6667, 0.5337], ["N", 0.3333, 0.1667, 0.5337], ["N", 0.5, 0.5, 0.5337], ["N", 0.6667, 0.8333, 0.5337], ["N", 0.5, 0.0, 0.5337], ["N", 0.6667, 0.3333, 0.5337], ["N", 0.8333, 0.6667, 0.5337], ["N", 0.8333, 0.1667, 0.5337], ["Ga", 0.0, 0.5, 0.4916], ["Ga", 0.1667, 0.8333, 0.4916], ["Ga", 0.0, 0.0, 0.4916], ["Ga", 0.1667, 0.3333, 0.4916], ["Ga", 0.3333, 0.6667, 0.4916], ["Ga", 0.3333, 0.1667, 0.4916], ["Ga", 0.5, 0.5, 0.4916], ["Ga", 0.6667, 0.8333, 0.4916], ["Ga", 0.5, 0.0, 0.4916], ["Ga", 0.6667, 0.3333, 0.4916], ["Ga", 0.8333, 0.6667, 0.4916], ["Ga", 0.8333, 0.1667, 0.4916], ["N", 0.1667, 0.6667, 0.4778], ["N", 0.3333, 1.0, 0.4778], ["N", 0.1667, 0.1667, 0.4778], ["N", 0.3333, 0.5, 0.4778], ["N", 0.5, 0.8333, 0.4778], ["N", 0.5, 0.3333, 0.4778], ["N", 0.6667, 0.6667, 0.4778], ["N", 0.8333, 1.0, 0.4778], ["N", 0.6667, 0.1667, 0.4778], ["N", 0.8333, 0.5, 0.4778], ["N", 0.0, 0.8333, 0.4778], ["N", 1.0, 0.3333, 0.4778], ["Ga", 0.1667, 0.6667, 0.4358], ["Ga", 0.3333, 1.0, 0.4358], ["Ga", 0.1667, 0.1667, 0.4358], ["Ga", 0.3333, 0.5, 0.4358], ["Ga", 0.5, 0.8333, 0.4358], ["Ga", 0.5, 0.3333, 0.4358], ["Ga", 0.6667, 0.6667, 0.4358], ["Ga", 0.8333, 1.0, 0.4358], ["Ga", 0.6667, 0.1667, 0.4358], ["Ga", 0.8333, 0.5, 0.4358], ["Ga", 0.0, 0.8333, 0.4358], ["Ga", 1.0, 0.3333, 0.4358], ["N", 0.0, 0.5, 0.422], ["N", 0.1667, 0.8333, 0.422], ["N", 0.0, 0.0, 0.422], ["N", 0.1667, 0.3333, 0.422], ["N", 0.3333, 0.6667, 0.422], ["N", 0.3333, 0.1667, 0.422], ["N", 0.5, 0.5, 0.422], ["N", 0.6667, 0.8333, 0.422], ["N", 0.5, 0.0, 0.422], ["N", 0.6667, 0.3333, 0.422], ["N", 0.8333, 0.6667, 0.422], ["N", 0.8333, 0.1667, 0.422], ["Ga", 0.0, 0.5, 0.3799], ["Ga", 0.1667, 0.8333, 0.3799], ["Ga", 0.0, 0.0, 0.3799], ["Ga", 0.1667, 0.3333, 0.3799], ["Ga", 0.3333, 0.6667, 0.3799], ["Ga", 0.3333, 0.1667, 0.3799], ["Ga", 0.5, 0.5, 0.3799], ["Ga", 0.6667, 0.8333, 0.3799], ["Ga", 0.5, 0.0, 0.3799], ["Ga", 0.6667, 0.3333, 0.3799], ["Ga", 0.8333, 0.6667, 0.3799], ["Ga", 0.8333, 0.1667, 0.3799], ["N", 0.1667, 0.6667, 0.3662], ["N", 0.3333, 1.0, 0.3662], ["N", 0.1667, 0.1667, 0.3662], ["N", 0.3333, 0.5, 0.3662], ["N", 0.5, 0.8333, 0.3662], ["N", 0.5, 0.3333, 0.3662], ["N", 0.6667, 0.6667, 0.3662], ["N", 0.8333, 1.0, 0.3662], ["N", 0.6667, 0.1667, 0.3662], ["N", 0.8333, 0.5, 0.3662], ["N", 0.0, 0.8333, 0.3662], ["N", 1.0, 0.3333, 0.3662], ["H", 0.3333, 1.0, 0.3442], ["H", 0.1667, 0.1667, 0.3442], ["H", 0.3333, 0.5, 0.3442], ["H", 0.5, 0.8333, 0.3442], ["H", 0.6667, 0.6667, 0.3442], ["H", 0.6667, 0.1667, 0.3442], ["H", 0.8333, 0.5, 0.3442], ["H", 0.0, 0.8333, 0.3442], ["H", 1.0, 0.3333, 0.3442], ["Ga", 0.9957, 0.4921, 0.9982], ["Ga", 0.1672, 0.8289, 0.9999], ["Ga", 0.0027, 0.9947, 0.001], ["Ga", 0.1627, 0.3269, 0.0027], ["Ga", 0.3344, 0.6632, 0.0009], ["Ga", 0.3342, 0.1613, 0.9979], ["Ga", 0.494, 0.4947, 0.0004], ["Ga", 0.6699, 0.8327, 0.0015], ["Ga", 0.4997, 0.9976, 0.9993], ["Ga", 0.6642, 0.3316, 0.9988], ["Ga", 0.8287, 0.6593, 0.0017], ["Ga", 0.8319, 0.1622, 0.0011], ["N", 0.1639, 0.6602, 0.0123], ["N", 0.333, 0.9966, 0.0136], ["N", 0.1697, 0.162, 0.0137], ["N", 0.3283, 0.4956, 0.0148], ["N", 0.5007, 0.8319, 0.014], ["N", 0.4967, 0.3289, 0.0127], ["N", 0.6624, 0.6615, 0.0143], ["N", 0.837, 0.9982, 0.0147], ["N", 0.6658, 0.1657, 0.0131], ["N", 0.8311, 0.4941, 0.0134], ["N", 0.9992, 0.8263, 0.0138], ["N", 0.9964, 0.3297, 0.0142], ["Ga", 0.1659, 0.6655, 0.0553], ["Ga", 0.3336, 1.0, 0.0555], ["Ga", 0.1678, 0.1658, 0.0559], ["Ga", 0.3331, 0.5, 0.0564], ["Ga", 0.5001, 0.8336, 0.056], ["Ga", 0.4994, 0.3323, 0.0554], ["Ga", 0.6659, 0.6659, 0.0562], ["Ga", 0.834, 0.9999, 0.0564], ["Ga", 0.6664, 0.1667, 0.0555], ["Ga", 0.8331, 0.4986, 0.0557], ["Ga", 0.0003, 0.8326, 0.056], ["Ga", 0.9992, 0.3333, 0.0561], ["N", 0.0, 0.5, 0.0696], ["N", 0.1667, 0.8333, 0.0696], ["N", 0.0, 0.0, 0.0696], ["N", 0.1667, 0.3333, 0.0696], ["N", 0.3333, 0.6667, 0.0696], ["N", 0.3333, 0.1667, 0.0696], ["N", 0.5, 0.5, 0.0696], ["N", 0.6667, 0.8333, 0.0696], ["N", 0.5, 0.0, 0.0696], ["N", 0.6667, 0.3333, 0.0696], ["N", 0.8333, 0.6667, 0.0696], ["N", 0.8333, 0.1667, 0.0696], ["Ga", 0.0, 0.5, 0.1117], ["Ga", 0.1667, 0.8333, 0.1117], ["Ga", 0.0, 0.0, 0.1117], ["Ga", 0.1667, 0.3333, 0.1117], ["Ga", 0.3333, 0.6667, 0.1117], ["Ga", 0.3333, 0.1667, 0.1117], ["Ga", 0.5, 0.5, 0.1117], ["Ga", 0.6667, 0.8333, 0.1117], ["Ga", 0.5, 0.0, 0.1117], ["Ga", 0.6667, 0.3333, 0.1117], ["Ga", 0.8333, 0.6667, 0.1117], ["Ga", 0.8333, 0.1667, 0.1117], ["N", 0.1667, 0.6667, 0.1255], ["N", 0.3333, 1.0, 0.1255], ["N", 0.1667, 0.1667, 0.1255], ["N", 0.3333, 0.5, 0.1255], ["N", 0.5, 0.8333, 0.1255], ["N", 0.5, 0.3333, 0.1255], ["N", 0.6667, 0.6667, 0.1255], ["N", 0.8333, 1.0, 0.1255], ["N", 0.6667, 0.1667, 0.1255], ["N", 0.8333, 0.5, 0.1255], ["N", 0.0, 0.8333, 0.1255], ["N", 1.0, 0.3333, 0.1255], ["Ga", 0.1667, 0.6667, 0.1675], ["Ga", 0.3333, 1.0, 0.1675], ["Ga", 0.1667, 0.1667, 0.1675], ["Ga", 0.3333, 0.5, 0.1675], ["Ga", 0.5, 0.8333, 0.1675], ["Ga", 0.5, 0.3333, 0.1675], ["Ga", 0.6667, 0.6667, 0.1675], ["Ga", 0.8333, 1.0, 0.1675], ["Ga", 0.6667, 0.1667, 0.1675], ["Ga", 0.8333, 0.5, 0.1675], ["Ga", 0.0, 0.8333, 0.1675], ["Ga", 1.0, 0.3333, 0.1675], ["N", 0.0, 0.5, 0.1813], ["N", 0.1667, 0.8333, 0.1813], ["N", 0.0, 0.0, 0.1813], ["N", 0.1667, 0.3333, 0.1813], ["N", 0.3333, 0.6667, 0.1813], ["N", 0.3333, 0.1667, 0.1813], ["N", 0.5, 0.5, 0.1813], ["N", 0.6667, 0.8333, 0.1813], ["N", 0.5, 0.0, 0.1813], ["N", 0.6667, 0.3333, 0.1813], ["N", 0.8333, 0.6667, 0.1813], ["N", 0.8333, 0.1667, 0.1813], ["Ga", 0.0, 0.5, 0.2234], ["Ga", 0.1667, 0.8333, 0.2234], ["Ga", 0.0, 0.0, 0.2234], ["Ga", 0.1667, 0.3333, 0.2234], ["Ga", 0.3333, 0.6667, 0.2234], ["Ga", 0.3333, 0.1667, 0.2234], ["Ga", 0.5, 0.5, 0.2234], ["Ga", 0.6667, 0.8333, 0.2234], ["Ga", 0.5, 0.0, 0.2234], ["Ga", 0.6667, 0.3333, 0.2234], ["Ga", 0.8333, 0.6667, 0.2234], ["Ga", 0.8333, 0.1667, 0.2234], ["N", 0.1667, 0.6667, 0.2371], ["N", 0.3333, 1.0, 0.2371], ["N", 0.1667, 0.1667, 0.2371], ["N", 0.3333, 0.5, 0.2371], ["N", 0.5, 0.8333, 0.2371], ["N", 0.5, 0.3333, 0.2371], ["N", 0.6667, 0.6667, 0.2371], ["N", 0.8333, 1.0, 0.2371], ["N", 0.6667, 0.1667, 0.2371], ["N", 0.8333, 0.5, 0.2371], ["N", 0.0, 0.8333, 0.2371], ["N", 1.0, 0.3333, 0.2371], ["H", 0.3333, 1.0, 0.2591], ["H", 0.1667, 0.1667, 0.2591], ["H", 0.3333, 0.5, 0.2591], ["H", 0.5, 0.8333, 0.2591], ["H", 0.6667, 0.6667, 0.2591], ["H", 0.6667, 0.1667, 0.2591], ["H", 0.8333, 0.5, 0.2591], ["H", 0.0, 0.8333, 0.2591], ["H", 1.0, 0.3333, 0.2591], ["Ga", 0.8429, 0.817, 0.9463], ["O", 0.6665, 0.8132, 0.8544], ["O", 0.1344, 0.3053, 0.9631], ["O", 0.7475, 0.5237, 0.6939], ["Sc", 0.1733, 0.8052, 0.7492], ["Ga", 0.6682, 0.1723, 0.6559], ["O", 0.8328, 0.1386, 0.9605], ["O", 0.9613, 0.7648, 0.7527], ["Ga", 0.6657, 0.858, 0.7832], ["O", 0.0912, 0.9157, 0.8124], ["Ga", 0.2415, 0.6562, 0.8804], ["O", 0.7368, 0.1463, 0.7486], ["Ga", 0.9228, 0.752, 0.8189], ["O", 0.6102, 0.2073, 0.8455], ["O", 0.5064, 0.1946, 0.7385], ["O", 0.5407, 0.1466, 0.9012], ["O", 0.5329, 0.7019, 0.8028], ["O", 0.9239, 0.5981, 0.8044], ["O", 0.8044, 0.3016, 0.7984], ["N", 0.0096, 0.9854, 0.9591], ["Ga", 0.4788, 0.9646, 0.8847], ["Ga", 0.5268, 0.6748, 0.9475], ["Ga", 0.5264, 0.5343, 0.7874], ["Ga", 0.5158, 0.1693, 0.9404], ["Sc", 0.3051, 0.1175, 0.7236], ["O", 0.5166, 0.6216, 0.687], ["O", 0.4843, 0.4743, 0.6411], ["N", 0.3471, 0.8111, 0.9043], ["O", 0.5302, 0.4369, 0.8614], ["O", 0.2134, 0.7664, 0.7907], ["O", 0.4578, 0.4996, 0.9617], ["N", 0.5066, 0.0006, 0.9577], ["N", 0.6208, 0.8381, 0.7453], ["N", 0.4642, 0.9142, 0.8443], ["N", 0.5214, 0.9999, 0.6446], ["Ga", 0.8412, 0.0194, 0.6566], ["N", 0.9761, 0.0244, 0.8563], ["O", 0.9152, 0.6266, 0.9115], ["Ga", 0.4856, 0.7523, 0.8385], ["O", 0.3546, 0.6746, 0.9598], ["Ga", 0.6106, 0.0685, 0.8227], ["O", 0.1729, 0.2828, 0.8528], ["O", 0.1645, 0.8376, 0.6443], ["N", 0.1273, 0.6896, 0.8551], ["O", 0.6268, 0.4488, 0.8011], ["O", 0.7887, 0.0232, 0.6944], ["Ga", 0.9506, 0.6147, 0.8737], ["O", 0.0738, 0.3555, 0.7587], ["N", 0.0084, 0.3224, 0.7023], ["Sc", 0.0205, 0.9573, 0.7722], ["O", 0.4718, 0.3214, 0.6971], ["Ga", 0.2458, 0.4463, 0.8304], ["O", 0.7045, 0.2401, 0.6942], ["O", 0.313, 0.1254, 0.8319], ["O", 0.1438, 0.9731, 0.903], ["O", 0.5348, 0.6543, 0.9084], ["O", 0.9993, 0.2262, 0.9125], ["Ga", 0.9858, 0.8954, 0.8821], ["O", 0.9218, 0.0407, 0.7493], ["O", 0.1711, 0.3727, 0.6413], ["Sc", 0.4367, 0.4859, 0.7203], ["N", 0.9975, 0.5128, 0.649], ["Ga", 0.9828, 0.3888, 0.9233], ["O", 0.4027, 0.7903, 0.692], ["N", 0.3484, 0.4058, 0.8019], ["O", 0.1399, 0.1018, 0.6969], ["Sc", 0.1602, 0.0013, 0.6637], ["O", 0.1884, 0.8405, 0.9595], ["Ga", 0.8195, 0.4977, 0.9395], ["Ga", 0.338, 0.8268, 0.9426], ["Ga", 0.1346, 0.4867, 0.7284], ["O", 0.6558, 0.975, 0.9042], ["Ga", 0.1426, 0.1167, 0.8309], ["O", 0.2251, 0.9252, 0.6987], ["N", 0.7439, 0.0248, 0.8067], ["O", 0.6794, 0.8397, 0.6458], ["Ga", 0.671, 0.8223, 0.8931], ["Sc", 0.8959, 0.1898, 0.7778], ["N", 0.8467, 0.1845, 0.6441], ["Ga", 0.3502, 0.5094, 0.6591], ["Ga", 0.9951, 0.1405, 0.9464], ["N", 0.6836, 0.8371, 0.9599], ["O", 0.2673, 0.2837, 0.7391], ["O", 0.8334, 0.4409, 0.8581], ["O", 0.4896, 0.0629, 0.7939], ["Sc", 0.3005, 0.9431, 0.8165], ["O", 0.8128, 0.6487, 0.9616], ["O", 0.2101, 0.0028, 0.7574], ["Sc", 0.5013, 0.3077, 0.8324], ["Ga", 0.5398, 0.0657, 0.756], ["Ga", 0.1717, 0.9863, 0.9409], ["O", 0.8946, 0.7383, 0.8582], ["O", 0.8116, 0.7788, 0.7068], ["Ga", 0.4432, 0.769, 0.7303], ["Ga", 0.5066, 0.8376, 0.6589], ["Ga", 0.7766, 0.444, 0.7851], ["O", 0.3286, 0.5785, 0.7387], ["O", 0.9845, 0.9926, 0.6435], ["Ga", 0.8209, 0.192, 0.7129], ["O", 0.1561, 0.5118, 0.9101], ["Ga", 0.6666, 0.9942, 0.9439], ["Ga", 0.7991, 0.6358, 0.7335], ["O", 0.34, 0.14, 0.9565], ["O", 0.8049, 0.3407, 0.9143], ["Ga", 0.0085, 0.3537, 0.6603], ["O", 0.362, 0.6695, 0.6417], ["Sc", 0.7016, 0.6771, 0.6723], ["N", 0.6568, 0.3326, 0.6432], ["N", 0.3532, 0.5902, 0.8586], ["Ga", 0.1068, 0.6242, 0.8161], ["O", 0.392, 0.8943, 0.7444], ["O", 0.3243, 0.3674, 0.9075], ["O", 0.8275, 0.8344, 0.8009], ["O", 0.9606, 0.4688, 0.9587], ["O", 0.8387, 0.8554, 0.9081], ["Ga", 0.824, 0.4967, 0.6586], ["Ga", 0.6411, 0.3427, 0.7161], ["Ga", 0.0055, 0.1955, 0.873], ["O", 0.6024, 0.5623, 0.7492], ["Ga", 0.4298, 0.4945, 0.8806], ["Ga", 0.9075, 0.3603, 0.8333], ["O", 0.1261, 0.6443, 0.7187], ["Ga", 0.8172, 0.9473, 0.8327], ["Sc", 0.271, 0.4462, 0.9354], ["N", 0.0849, 0.4456, 0.8172], ["O", 0.779, 0.4576, 0.7451], ["Sc", 0.209, 0.7557, 0.6805], ["Ga", 0.4873, 0.3174, 0.6574], ["Ga", 0.7843, 0.9117, 0.7251], ["Ga", 0.7182, 0.2706, 0.8791], ["O", 0.65, 0.3397, 0.9583], ["O", 0.3261, 0.1651, 0.6428], ["O", 0.8167, 0.6492, 0.6418], ["O", 0.8562, 0.2177, 0.8612], ["O", 0.272, 0.418, 0.6923], ["Ga", 0.2089, 0.3166, 0.7748], ["O", 0.0747, 0.1515, 0.7951], ["Ga", 0.1333, 0.252, 0.708]]}, "structure_after_r2scan": {"lattice_angstrom": [[9.567, 5.524, 0.0], [-9.567, 5.524, 0.0], [0.0, 0.0, 46.507]], "sites_fractional": [["Ga", 0.0021, 0.5084, 0.6071], ["Ga", 0.1687, 0.8353, 0.6047], ["Ga", 0.9989, 0.002, 0.6032], ["Ga", 0.1671, 0.3404, 0.6022], ["Ga", 0.3364, 0.6685, 0.6013], ["Ga", 0.3335, 0.1678, 0.603], ["Ga", 0.5012, 0.4998, 0.6012], ["Ga", 0.6675, 0.8366, 0.6031], ["Ga", 0.504, 0.005, 0.6049], ["Ga", 0.6674, 0.3381, 0.6026], ["Ga", 0.8347, 0.6699, 0.603], ["Ga", 0.8375, 0.1768, 0.6027], ["N", 0.1685, 0.6694, 0.5904], ["N", 0.3349, 0.0018, 0.5901], ["N", 0.1661, 0.17, 0.5902], ["N", 0.3366, 0.5023, 0.5882], ["N", 0.5031, 0.8375, 0.5893], ["N", 0.4988, 0.333, 0.5885], ["N", 0.6673, 0.6706, 0.5897], ["N", 0.8334, 0.004, 0.5899], ["N", 0.6685, 0.1716, 0.589], ["N", 0.8364, 0.5046, 0.5896], ["N", 0.0021, 0.837, 0.5899], ["N", 0.0022, 0.3428, 0.5892], ["Ga", 0.1657, 0.6664, 0.5482], ["Ga", 0.3338, 0.9998, 0.5481], ["Ga", 0.1667, 0.1672, 0.5478], ["Ga", 0.3335, 0.5001, 0.5468], ["Ga", 0.5008, 0.8346, 0.5475], ["Ga", 0.4999, 0.3327, 0.547], ["Ga", 0.6671, 0.6675, 0.5474], ["Ga", 0.8333, 0.0007, 0.5476], ["Ga", 0.6666, 0.167, 0.5476], ["Ga", 0.8345, 0.5003, 0.5479], ["Ga", 0.0007, 0.8337, 0.5479], ["Ga", 1.0, 0.3354, 0.5477], ["N", 0.0, 0.5, 0.5337], ["N", 0.1667, 0.8333, 0.5337], ["N", 0.0, 0.0, 0.5337], ["N", 0.1667, 0.3333, 0.5337], ["N", 0.3333, 0.6667, 0.5337], ["N", 0.3333, 0.1667, 0.5337], ["N", 0.5, 0.5, 0.5337], ["N", 0.6667, 0.8333, 0.5337], ["N", 0.5, 0.0, 0.5337], ["N", 0.6667, 0.3333, 0.5337], ["N", 0.8333, 0.6667, 0.5337], ["N", 0.8333, 0.1667, 0.5337], ["Ga", 0.0, 0.5, 0.4916], ["Ga", 0.1667, 0.8333, 0.4916], ["Ga", 0.0, 0.0, 0.4916], ["Ga", 0.1667, 0.3333, 0.4916], ["Ga", 0.3333, 0.6667, 0.4916], ["Ga", 0.3333, 0.1667, 0.4916], ["Ga", 0.5, 0.5, 0.4916], ["Ga", 0.6667, 0.8333, 0.4916], ["Ga", 0.5, 0.0, 0.4916], ["Ga", 0.6667, 0.3333, 0.4916], ["Ga", 0.8333, 0.6667, 0.4916], ["Ga", 0.8333, 0.1667, 0.4916], ["N", 0.1667, 0.6667, 0.4778], ["N", 0.3333, 1.0, 0.4778], ["N", 0.1667, 0.1667, 0.4778], ["N", 0.3333, 0.5, 0.4778], ["N", 0.5, 0.8333, 0.4778], ["N", 0.5, 0.3333, 0.4778], ["N", 0.6667, 0.6667, 0.4778], ["N", 0.8333, 1.0, 0.4778], ["N", 0.6667, 0.1667, 0.4778], ["N", 0.8333, 0.5, 0.4778], ["N", 0.0, 0.8333, 0.4778], ["N", 1.0, 0.3333, 0.4778], ["Ga", 0.1667, 0.6667, 0.4358], ["Ga", 0.3333, 1.0, 0.4358], ["Ga", 0.1667, 0.1667, 0.4358], ["Ga", 0.3333, 0.5, 0.4358], ["Ga", 0.5, 0.8333, 0.4358], ["Ga", 0.5, 0.3333, 0.4358], ["Ga", 0.6667, 0.6667, 0.4358], ["Ga", 0.8333, 1.0, 0.4358], ["Ga", 0.6667, 0.1667, 0.4358], ["Ga", 0.8333, 0.5, 0.4358], ["Ga", 0.0, 0.8333, 0.4358], ["Ga", 1.0, 0.3333, 0.4358], ["N", 0.0, 0.5, 0.422], ["N", 0.1667, 0.8333, 0.422], ["N", 0.0, 0.0, 0.422], ["N", 0.1667, 0.3333, 0.422], ["N", 0.3333, 0.6667, 0.422], ["N", 0.3333, 0.1667, 0.422], ["N", 0.5, 0.5, 0.422], ["N", 0.6667, 0.8333, 0.422], ["N", 0.5, 0.0, 0.422], ["N", 0.6667, 0.3333, 0.422], ["N", 0.8333, 0.6667, 0.422], ["N", 0.8333, 0.1667, 0.422], ["Ga", 0.0, 0.5, 0.3799], ["Ga", 0.1667, 0.8333, 0.3799], ["Ga", 0.0, 0.0, 0.3799], ["Ga", 0.1667, 0.3333, 0.3799], ["Ga", 0.3333, 0.6667, 0.3799], ["Ga", 0.3333, 0.1667, 0.3799], ["Ga", 0.5, 0.5, 0.3799], ["Ga", 0.6667, 0.8333, 0.3799], ["Ga", 0.5, 0.0, 0.3799], ["Ga", 0.6667, 0.3333, 0.3799], ["Ga", 0.8333, 0.6667, 0.3799], ["Ga", 0.8333, 0.1667, 0.3799], ["N", 0.1667, 0.6667, 0.3662], ["N", 0.3333, 1.0, 0.3662], ["N", 0.1667, 0.1667, 0.3662], ["N", 0.3333, 0.5, 0.3662], ["N", 0.5, 0.8333, 0.3662], ["N", 0.5, 0.3333, 0.3662], ["N", 0.6667, 0.6667, 0.3662], ["N", 0.8333, 1.0, 0.3662], ["N", 0.6667, 0.1667, 0.3662], ["N", 0.8333, 0.5, 0.3662], ["N", 0.0, 0.8333, 0.3662], ["N", 1.0, 0.3333, 0.3662], ["H", 0.3333, 1.0, 0.3442], ["H", 0.1667, 0.1667, 0.3442], ["H", 0.3333, 0.5, 0.3442], ["H", 0.5, 0.8333, 0.3442], ["H", 0.6667, 0.6667, 0.3442], ["H", 0.6667, 0.1667, 0.3442], ["H", 0.8333, 0.5, 0.3442], ["H", 0.0, 0.8333, 0.3442], ["H", 1.0, 0.3333, 0.3442], ["Ga", 0.9952, 0.4929, 0.9982], ["Ga", 0.1674, 0.8297, 0.9998], ["Ga", 0.0027, 0.9952, 0.0007], ["Ga", 0.1634, 0.3278, 0.0023], ["Ga", 0.3347, 0.664, 0.0007], ["Ga", 0.3343, 0.1618, 0.9978], ["Ga", 0.4946, 0.4954, 0.0003], ["Ga", 0.6702, 0.8336, 0.0013], ["Ga", 0.5001, 0.9984, 0.9992], ["Ga", 0.6646, 0.3323, 0.9988], ["Ga", 0.8289, 0.6601, 0.0017], ["Ga", 0.8328, 0.1634, 0.0008], ["N", 0.1642, 0.6607, 0.0124], ["N", 0.3335, 0.9974, 0.0137], ["N", 0.1699, 0.1625, 0.0137], ["N", 0.3286, 0.4962, 0.0147], ["N", 0.501, 0.8325, 0.0141], ["N", 0.4968, 0.3293, 0.0129], ["N", 0.6627, 0.6623, 0.0145], ["N", 0.8374, 0.9991, 0.0147], ["N", 0.6668, 0.1665, 0.0131], ["N", 0.8312, 0.4949, 0.0137], ["N", 0.9997, 0.8272, 0.0139], ["N", 0.997, 0.3304, 0.0142], ["Ga", 0.166, 0.6656, 0.0552], ["Ga", 0.3337, 0.0002, 0.0555], ["Ga", 0.1679, 0.1659, 0.0558], ["Ga", 0.333, 0.4999, 0.0563], ["Ga", 0.5002, 0.8338, 0.0558], ["Ga", 0.4992, 0.3324, 0.0552], ["Ga", 0.6658, 0.6661, 0.0561], ["Ga", 0.8341, 0.0001, 0.0562], ["Ga", 0.6665, 0.1668, 0.0554], ["Ga", 0.833, 0.4988, 0.0556], ["Ga", 0.0003, 0.8327, 0.0559], ["Ga", 0.9993, 0.3334, 0.0559], ["N", 0.0, 0.5, 0.0696], ["N", 0.1667, 0.8333, 0.0696], ["N", 0.0, 0.0, 0.0696], ["N", 0.1667, 0.3333, 0.0696], ["N", 0.3333, 0.6667, 0.0696], ["N", 0.3333, 0.1667, 0.0696], ["N", 0.5, 0.5, 0.0696], ["N", 0.6667, 0.8333, 0.0696], ["N", 0.5, 0.0, 0.0696], ["N", 0.6667, 0.3333, 0.0696], ["N", 0.8333, 0.6667, 0.0696], ["N", 0.8333, 0.1667, 0.0696], ["Ga", 0.0, 0.5, 0.1117], ["Ga", 0.1667, 0.8333, 0.1117], ["Ga", 0.0, 0.0, 0.1117], ["Ga", 0.1667, 0.3333, 0.1117], ["Ga", 0.3333, 0.6667, 0.1117], ["Ga", 0.3333, 0.1667, 0.1117], ["Ga", 0.5, 0.5, 0.1117], ["Ga", 0.6667, 0.8333, 0.1117], ["Ga", 0.5, 0.0, 0.1117], ["Ga", 0.6667, 0.3333, 0.1117], ["Ga", 0.8333, 0.6667, 0.1117], ["Ga", 0.8333, 0.1667, 0.1117], ["N", 0.1667, 0.6667, 0.1255], ["N", 0.3333, 1.0, 0.1255], ["N", 0.1667, 0.1667, 0.1255], ["N", 0.3333, 0.5, 0.1255], ["N", 0.5, 0.8333, 0.1255], ["N", 0.5, 0.3333, 0.1255], ["N", 0.6667, 0.6667, 0.1255], ["N", 0.8333, 1.0, 0.1255], ["N", 0.6667, 0.1667, 0.1255], ["N", 0.8333, 0.5, 0.1255], ["N", 0.0, 0.8333, 0.1255], ["N", 1.0, 0.3333, 0.1255], ["Ga", 0.1667, 0.6667, 0.1675], ["Ga", 0.3333, 1.0, 0.1675], ["Ga", 0.1667, 0.1667, 0.1675], ["Ga", 0.3333, 0.5, 0.1675], ["Ga", 0.5, 0.8333, 0.1675], ["Ga", 0.5, 0.3333, 0.1675], ["Ga", 0.6667, 0.6667, 0.1675], ["Ga", 0.8333, 1.0, 0.1675], ["Ga", 0.6667, 0.1667, 0.1675], ["Ga", 0.8333, 0.5, 0.1675], ["Ga", 0.0, 0.8333, 0.1675], ["Ga", 1.0, 0.3333, 0.1675], ["N", 0.0, 0.5, 0.1813], ["N", 0.1667, 0.8333, 0.1813], ["N", 0.0, 0.0, 0.1813], ["N", 0.1667, 0.3333, 0.1813], ["N", 0.3333, 0.6667, 0.1813], ["N", 0.3333, 0.1667, 0.1813], ["N", 0.5, 0.5, 0.1813], ["N", 0.6667, 0.8333, 0.1813], ["N", 0.5, 0.0, 0.1813], ["N", 0.6667, 0.3333, 0.1813], ["N", 0.8333, 0.6667, 0.1813], ["N", 0.8333, 0.1667, 0.1813], ["Ga", 0.0, 0.5, 0.2234], ["Ga", 0.1667, 0.8333, 0.2234], ["Ga", 0.0, 0.0, 0.2234], ["Ga", 0.1667, 0.3333, 0.2234], ["Ga", 0.3333, 0.6667, 0.2234], ["Ga", 0.3333, 0.1667, 0.2234], ["Ga", 0.5, 0.5, 0.2234], ["Ga", 0.6667, 0.8333, 0.2234], ["Ga", 0.5, 0.0, 0.2234], ["Ga", 0.6667, 0.3333, 0.2234], ["Ga", 0.8333, 0.6667, 0.2234], ["Ga", 0.8333, 0.1667, 0.2234], ["N", 0.1667, 0.6667, 0.2371], ["N", 0.3333, 1.0, 0.2371], ["N", 0.1667, 0.1667, 0.2371], ["N", 0.3333, 0.5, 0.2371], ["N", 0.5, 0.8333, 0.2371], ["N", 0.5, 0.3333, 0.2371], ["N", 0.6667, 0.6667, 0.2371], ["N", 0.8333, 1.0, 0.2371], ["N", 0.6667, 0.1667, 0.2371], ["N", 0.8333, 0.5, 0.2371], ["N", 0.0, 0.8333, 0.2371], ["N", 1.0, 0.3333, 0.2371], ["H", 0.3333, 1.0, 0.2591], ["H", 0.1667, 0.1667, 0.2591], ["H", 0.3333, 0.5, 0.2591], ["H", 0.5, 0.8333, 0.2591], ["H", 0.6667, 0.6667, 0.2591], ["H", 0.6667, 0.1667, 0.2591], ["H", 0.8333, 0.5, 0.2591], ["H", 0.0, 0.8333, 0.2591], ["H", 1.0, 0.3333, 0.2591], ["Ga", 0.843, 0.8167, 0.9459], ["O", 0.66, 0.8131, 0.8545], ["O", 0.1358, 0.3059, 0.963], ["O", 0.7539, 0.5397, 0.6946], ["Sc", 0.1566, 0.7934, 0.7514], ["Ga", 0.6742, 0.18, 0.6566], ["O", 0.8342, 0.1388, 0.9606], ["O", 0.9495, 0.7617, 0.7531], ["Ga", 0.6621, 0.8656, 0.7837], ["O", 0.0857, 0.9151, 0.8128], ["Ga", 0.2365, 0.6566, 0.881], ["O", 0.7555, 0.1729, 0.7486], ["Ga", 0.9175, 0.7518, 0.8193], ["O", 0.6017, 0.2086, 0.8456], ["O", 0.5063, 0.1669, 0.7359], ["O", 0.5386, 0.1483, 0.9015], ["O", 0.5263, 0.7084, 0.8023], ["O", 0.9192, 0.5987, 0.8047], ["O", 0.7945, 0.3015, 0.8001], ["N", 0.0098, 0.9856, 0.9591], ["Ga", 0.4752, 0.966, 0.8842], ["Ga", 0.5283, 0.6764, 0.9476], ["Ga", 0.522, 0.5411, 0.7884], ["Ga", 0.5157, 0.169, 0.9406], ["Sc", 0.3026, 0.1031, 0.7253], ["O", 0.5136, 0.6271, 0.6874], ["O", 0.4908, 0.48, 0.6414], ["N", 0.3445, 0.8139, 0.9042], ["O", 0.5308, 0.4419, 0.8622], ["O", 0.2077, 0.7618, 0.7922], ["O", 0.4593, 0.5014, 0.9619], ["N", 0.508, 0.0017, 0.958], ["N", 0.6019, 0.88, 0.7463], ["N", 0.4602, 0.9175, 0.8441], ["N", 0.5277, 0.0073, 0.645], ["Ga", 0.8426, 0.0245, 0.6573], ["N", 0.9724, 0.0259, 0.8564], ["O", 0.907, 0.6299, 0.912], ["Ga", 0.4792, 0.7548, 0.8387], ["O", 0.3561, 0.6769, 0.96], ["Ga", 0.6073, 0.0732, 0.8223], ["O", 0.1701, 0.283, 0.8529], ["O", 0.1644, 0.8413, 0.6441], ["N", 0.1188, 0.6848, 0.8564], ["O", 0.6203, 0.4522, 0.8013], ["O", 0.7927, 0.0346, 0.695], ["Ga", 0.9439, 0.6154, 0.8744], ["O", 0.0733, 0.3526, 0.7584], ["N", 0.0234, 0.33, 0.7013], ["Sc", 0.0112, 0.9548, 0.7729], ["O", 0.485, 0.3264, 0.6988], ["Ga", 0.2379, 0.4462, 0.8305], ["O", 0.7261, 0.2606, 0.6937], ["O", 0.3115, 0.1273, 0.8306], ["O", 0.1398, 0.9714, 0.9032], ["O", 0.5304, 0.6549, 0.9086], ["O", 0.9973, 0.226, 0.9125], ["Ga", 0.982, 0.8972, 0.882], ["O", 0.9025, 0.0315, 0.7522], ["O", 0.175, 0.3877, 0.6405], ["Sc", 0.4372, 0.4816, 0.7202], ["N", 0.9971, 0.5179, 0.6493], ["Ga", 0.9802, 0.3869, 0.9236], ["O", 0.3896, 0.7856, 0.691], ["N", 0.3453, 0.4101, 0.8025], ["O", 0.1349, 0.0943, 0.699], ["Sc", 0.1613, 0.0058, 0.6644], ["O", 0.1892, 0.8414, 0.9598], ["Ga", 0.8171, 0.4972, 0.9393], ["Ga", 0.3396, 0.8287, 0.9424], ["Ga", 0.1273, 0.4844, 0.7291], ["O", 0.6526, 0.9747, 0.9044], ["Ga", 0.1392, 0.1155, 0.8309], ["O", 0.2169, 0.9215, 0.6982], ["N", 0.7422, 0.029, 0.8075], ["O", 0.6811, 0.8458, 0.6461], ["Ga", 0.6668, 0.8223, 0.8929], ["Sc", 0.8957, 0.1989, 0.7794], ["N", 0.8509, 0.1902, 0.644], ["Ga", 0.3562, 0.5157, 0.6593], ["Ga", 0.9968, 0.1412, 0.9461], ["N", 0.6846, 0.8382, 0.96], ["O", 0.2725, 0.2841, 0.7398], ["O", 0.8249, 0.442, 0.8587], ["O", 0.4881, 0.0498, 0.7916], ["Sc", 0.3012, 0.9466, 0.8149], ["O", 0.8116, 0.6493, 0.962], ["O", 0.2007, 0.9955, 0.7588], ["Sc", 0.4957, 0.3123, 0.8327], ["Ga", 0.5436, 0.0378, 0.7541], ["Ga", 0.1707, 0.9855, 0.9408], ["O", 0.8898, 0.7392, 0.8586], ["O", 0.7913, 0.7837, 0.7092], ["Ga", 0.4228, 0.7631, 0.7298], ["Ga", 0.5037, 0.8416, 0.6594], ["Ga", 0.7694, 0.4442, 0.7863], ["O", 0.322, 0.572, 0.7359], ["O", 0.9868, 0.9991, 0.6438], ["Ga", 0.837, 0.207, 0.7133], ["O", 0.154, 0.5135, 0.9113], ["Ga", 0.6674, 0.9949, 0.9438], ["Ga", 0.7883, 0.6375, 0.7339], ["O", 0.3394, 0.1395, 0.9568], ["O", 0.8041, 0.3437, 0.9144], ["Ga", 0.0123, 0.3605, 0.6601], ["O", 0.3713, 0.6743, 0.6407], ["Sc", 0.7, 0.6817, 0.673], ["N", 0.6587, 0.3379, 0.6437], ["N", 0.3475, 0.5913, 0.8586], ["Ga", 0.0995, 0.621, 0.8177], ["O", 0.3638, 0.8818, 0.7433], ["O", 0.3208, 0.3678, 0.9073], ["O", 0.8202, 0.8336, 0.8014], ["O", 0.9579, 0.4682, 0.9591], ["O", 0.8354, 0.8576, 0.9082], ["Ga", 0.8242, 0.503, 0.66], ["Ga", 0.6407, 0.3314, 0.7182], ["Ga", 0.0021, 0.1967, 0.8728], ["O", 0.5981, 0.5831, 0.7503], ["Ga", 0.4246, 0.4958, 0.8802], ["Ga", 0.9015, 0.362, 0.8344], ["O", 0.1135, 0.6384, 0.7196], ["Ga", 0.8122, 0.9471, 0.8331], ["Sc", 0.2726, 0.4499, 0.9353], ["N", 0.0747, 0.4397, 0.8167], ["O", 0.7622, 0.4574, 0.7464], ["Sc", 0.1948, 0.7508, 0.6809], ["Ga", 0.4901, 0.3227, 0.6589], ["Ga", 0.7669, 0.9188, 0.7263], ["Ga", 0.7124, 0.2719, 0.8792], ["O", 0.6487, 0.339, 0.9587], ["O", 0.3294, 0.1704, 0.6436], ["O", 0.8171, 0.655, 0.6422], ["O", 0.8515, 0.2199, 0.8622], ["O", 0.2902, 0.3958, 0.689], ["Ga", 0.209, 0.3149, 0.7751], ["O", 0.0738, 0.1518, 0.7952], ["Ga", 0.1428, 0.2541, 0.7079]]}, "definitions": "The barrier for holes is the channel's valence edge less the insulator's, and that for electrons is the insulator's conduction edge less the channel's. By our own rule, the glass's valence edge passes over one filled level for every 20 anions, which in oxides usually puts it 0.2 to 0.7 eV under the highest, and with nitrogen can put it further. Its conduction edge passes over up to as many empty levels that are spread over fewer than ten atoms.", "run_times": ["r²SCAN and HSE06 on the channel's crystal (4 atoms): 11 s on 16 vCPUs (Intel Xeon).", "melt, quench and vibrations of the glass with PET-MAD, 6 runs (123 atoms): 2,432 to 2,554 s each on 4 vCPUs (AMD EPYC).", "r²SCAN relaxation of the glass in the DFT code, 6 runs (123 atoms): 121 to 533 s each on 16 vCPUs (AMD EPYC, Intel Xeon).", "levels of the glass in the DFT code, once with HSE06 and twice with dielectric-dependent PBE0, 6 runs (123 atoms): 465 to 998 s each on 16 vCPUs (AMD EPYC, Intel Xeon).", "melt and quench of the insulator on the channel with PET-MAD, 10 runs (306 atoms): 738 to 1,969 s each on 16 vCPUs (AMD EPYC, Intel Xeon).", "r²SCAN relaxation of the stack in the DFT code, 10 runs (396 atoms): 461 to 1,216 s each on 16 vCPUs (AMD EPYC, Intel Xeon)."]}